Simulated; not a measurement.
{"formula": "RaPm2PdO5", "space_group": "P4/mbm", "property": "refractive index and optical absorption", "method": {"name": "r²SCAN by independent particles, moved to HSE06's gap, without excitons, local fields, phonons or spin–orbit coupling", "program": "our DFT code", "known_error": "We have no test with 4f electrons held in the core, and in our tests on 54 other crystals with direct gaps over 1.2 eV, it missed the refractive index measured below the gap by 3% on average."}, "notes": ["The 4f electrons of Pm are held in the core, so every transition from or to them is missing, and the real crystal can absorb light below these onsets.", "If this gap lies between the filled and the empty d levels of Pd, excitations within that shell can absorb light far below it.", "The onsets share the error of HSE06's gap. We have no test on such crystals, and in our tests on nine compounds of Pd, Pt or Ir without moments, none an oxide, fluoride or chloride, HSE06 missed the measured gap by 0.3 eV on average, either way.", "Coordinates of k are in the reciprocal axes of the conventional cell.", "The remaining notes are on the crystal's structure and ground state.", "Nearly all the compounds of Ra from which the hull is built are copies of like elements' compounds, so a missing competing phase is likelier than usual.", "Pm is calculated as trivalent, with its 4f electrons held in the core, so their moment and levels are left out. Its PAW file is pslibrary's, regenerated with an added f projector that was set by agreement with VASP.", "The gap in r²SCAN is usually too narrow, but the 4f levels that are left out, above all Pr's and Tb's, can really lie inside a wide gap, and make the real one narrower still.", "The ground state's values with spin–orbit coupling are our DFT code's without it, plus the changes that VASP finds in r²SCAN, since our DFT code can't add it with our PAW files that hold 4f electrons in the core."], "structure": {"cell": {"a": 6.752, "c": 5.948}, "sites": [["Ra", "2a", 0, 0, 0], ["Pm", "4h", 0.173, 0.673, 0.5], ["Pd", "2d", 0, 0.5, 0], ["O", "2b", 0, 0, 0.5], ["O", "8k", 0.3614, 0.8614, 0.2543]], "relaxed_in": "r²SCAN", "starting_structure": "a guess, made by putting other elements into another crystal's structure, with its cell estimated from like compounds, by learned potentials and a fit to DFT's volumes"}, "values": {"refractive_index_at_long_wavelengths": 2.17, "electronic_permittivity": 4.7, "refractive_index_at_589_nm": 2.22, "refractive_index_at_589_nm_by_polarisation": {"across c": 2.2, "along c": 2.28}, "birefringence_at_long_wavelengths": 0.069, "birefringence_at_589_nm": 0.086, "abbe_number": 28, "onset_of_direct_absorption_at_1_per_μm_eV": 4.08, "onset_above_band_gap_eV": 0.11, "onset_of_direct_absorption_at_10_per_μm_eV": 4.18, "direct_absorption_at_589_nm_per_μm": 0, "efficiency_of_an_ideal_solar_cell_0.5_μm_thick_by_direct_absorption_percent": 0.0}, "ground_state": {"method": "r²SCAN", "program": "our DFT code", "energy_above_hull_meV_per_atom": 0, "magnetic_order_without_4f_moments": "none"}, "notes_on_the_results": {"notes": ["Every transition is moved up by 1.41 eV, which makes the least direct gap 4.06 eV, as in HSE06. The band gap in HSE06 is 3.97 eV, and without phonons nothing is absorbed between the two.", "The transition across r²SCAN's least direct gap, at a point near k = (0.26, 0.18, 0.5), is forbidden or nearly so: its Kane energy 2|p|²/m is under 0.01 eV. The first transition at that point whose mean Kane energy is 1 eV or more lies 2.44 eV higher.", "The polarisations' onsets lie close together: their spread, from where one reaches 1 per μm to where all do, is 0.03 eV.", "Up to 11 eV, the mean ε₂, smoothed by 0.1 eV, has peaks of 1.2 at 4.5 eV, 5.6 at 6.1 eV, 6.3 at 7.2 eV and 6.0 at 10.0 eV."]}, "run_times": {"this_property": ["Our DFT code, HSE06 single point with band energies (18 atoms, 36 k-points, bands at 6 k-points): 6.6 min on 32 vCPUs (Intel Xeon).", "Our DFT code, r²SCAN single point with independent-particle optics, 2 runs (18 atoms, 72 k-points): 34 s (1 k-point for the optics, 70 empty bands) and 12 min (97 empty bands, k·p interpolation between the k-points) on 4 vCPUs (Intel Xeon).", "Together these used 4.3 vCPU-hours."]}}